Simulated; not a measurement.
{"material": "amorphous Hf₀.₈P₀.₂O₂.₁ on monolayer WSe₂", "family": "amorphous insulators on monolayer channels", "design": {"channel": "WSe2", "host": "Hf", "guest": "P", "share": 0.2, "nitrogen": 0}, "what": "one periodic stack of amorphous Hf₀.₈P₀.₂O₂.₁ and monolayer WSe₂, with two interfaces", "formula": "Hf32W12H8O88P8Se24", "method": "A stack is periodic, with one perfect trigonal prismatic sheet of 12 formula units between the two faces of a film of the insulator. The film was melted and quenched alone by the learned potential PET-MAD, with every mass set to 25 u, and four hydrogens on each face, which extra anions balance (two H₂O in an oxide). Restraints kept it within 21 Å, the anions apart, and each hydrogen on an anion near its face. That potential, with D3's dispersion, laid the sheet on the film and set the stack's height. Then r²SCAN+rVV10 relaxed its atoms for up to about eight steps at Γ, and r²SCAN at one other k-point lined up the sheet and the film's middle by the potentials at their atoms. The insulator's edges are medians over 6 cells of the glass alone, which PET-MAD quenched and r²SCAN relaxed. They are from PBE0 with 1/ε∞ of exact exchange, in one snapshot of PET-MAD's zero-point and 300 K vibrations. The sheet is cut from the 2H crystal, as r²SCAN+rVV10 relaxes that. Its edges are the free sheet's in HSE06, each moved as spin–orbit coupling moves r²SCAN's. The code is our DFT code, but for the crystal, the spin–orbit shifts and the glass's ε∞, which are VASP's.", "check_against_measurements": {"summary": "This method failed its check, against 20 barriers for holes by photoemission on MoS₂ and WS₂ of one or more layers. A change of insulator was 1.31 eV off (root mean square), where 0.5 was allowed and predicting no change gives 1.28. The values were 1.0 eV off, and the worst, one each of TiO₂ and ZnO, 2.5 eV. Three changes of channel on silica were 0.95 eV off, against 0.57. Six conduction edges by internal photoemission were from 0.4 eV too low to 1.4 eV too high. These figures are from before hydrogen was tethered to the anions in the melt. The channel's gap, which the barrier for electrons subtracts, is unchecked, as are the density, the permittivity and the bonds.", "properties": {}}, "caveats": ["The barriers rest on the dipoles of the film's faces, which the potential and the assumed amount of hydrogen set, and the standard errors leave that out. The potential feels no long-range field, and nothing keeps a film unpolarised. So a stack's barriers are for the film's middle, between faces whose own can differ by 2 eV. An insulator that is grown on a sheet may meet it quite differently, and its screening of the sheet's gap isn't included.", "A stack has a gap if r²SCAN gives it over 0.3 eV at its one k-point. The others are averaged in, and the mean is unsound if they are the majority.", "By our own rule, a cell is partly crystallised if its cations' strongest Bragg peak is over half a perfect crystal's. Glassy ones have 0.15 to 0.4 of it, and some lie between.", "The hybrid's gaps of these glasses can miss those of real films by about 2 eV either way. Silica's is 9.9 eV against a measured 8.9 (Afanas'ev and Stesmans, 2000).", "The quick quench leaves defects in some films, such as molecules of water, or silicon with under four anions."], "this_stack": {"electron_barrier_ev": 1.645, "hole_barrier_ev": 3.548, "r2scan_gap_at_one_k_point_ev": 2.294}, "mean_of_all_stacks": {"electron_barrier_ev": 1.611, "hole_barrier_ev": 3.583, "percent_with_a_gap": 100.0}, "partly_crystallised": false, "strongest_bragg_peak_of_the_cations": 0.265, "closest_pair_across_without_hydrogen": {"atoms": "Se–O", "angstrom": 2.94}, "hydrogens_on_no_anion": 0, "oxygens_with_two_or_more_hydrogens": 0, "quench_ps": 14.7, "structure_from_learned_potential": {"lattice_angstrom": [[11.424, 0.0, 0.0], [-5.712, 9.894, 0.0], [0.0, 0.0, 26.26]], "sites_fractional": [["W", 0.1749, 0.6759, 0.0631], ["Se", 0.8415, 0.3405, 0.9989], ["Se", 0.8407, 0.3403, 0.1258], ["W", 0.3415, 0.0072, 0.0627], ["Se", 0.0085, 0.6738, 0.9992], ["Se", 0.007, 0.6738, 0.1263], ["W", 0.1746, 0.1732, 0.0627], ["Se", 0.8419, 0.8407, 0.9989], ["Se", 0.8414, 0.8405, 0.126], ["W", 0.3434, 0.5081, 0.0633], ["Se", 0.0087, 0.1743, 0.9992], ["Se", 0.0076, 0.1736, 0.1258], ["W", 0.5087, 0.841, 0.0625], ["Se", 0.1772, 0.5092, 0.0012], ["Se", 0.1729, 0.5068, 0.1251], ["W", 0.5081, 0.3401, 0.0626], ["Se", 0.1748, 0.007, 0.9992], ["Se", 0.1744, 0.0066, 0.1261], ["W", 0.6753, 0.6741, 0.0624], ["Se", 0.3412, 0.3408, 0.9996], ["Se", 0.3415, 0.3402, 0.1261], ["W", 0.8413, 0.007, 0.0623], ["Se", 0.5084, 0.6739, 0.9992], ["Se", 0.5097, 0.6751, 0.126], ["W", 0.6743, 0.1736, 0.0623], ["Se", 0.3418, 0.8406, 0.9993], ["Se", 0.3422, 0.8412, 0.1263], ["W", 0.8411, 0.5071, 0.0625], ["Se", 0.5077, 0.1734, 0.9989], ["Se", 0.5083, 0.1739, 0.126], ["W", 0.0079, 0.8403, 0.0626], ["Se", 0.6745, 0.5069, 0.999], ["Se", 0.6748, 0.5073, 0.1259], ["W", 0.0068, 0.3397, 0.0625], ["Se", 0.6749, 0.0072, 0.9988], ["Se", 0.6751, 0.0076, 0.1257], ["P", 0.9403, 0.3042, 0.7259], ["O", 0.3762, 0.7803, 0.6332], ["O", 0.5657, 0.7768, 0.5708], ["O", 0.4706, 0.5788, 0.3814], ["O", 0.2591, 0.297, 0.6954], ["Hf", 0.8245, 0.8152, 0.8086], ["O", 0.7329, 0.7704, 0.6435], ["O", 0.7243, 0.6396, 0.358], ["Hf", 0.5651, 0.2381, 0.429], ["O", 0.659, 0.651, 0.4959], ["Hf", 0.0758, 0.7047, 0.7796], ["Hf", 0.0455, 0.0576, 0.5427], ["P", 0.7131, 0.5575, 0.5085], ["O", 0.2015, 0.996, 0.3984], ["Hf", 0.5372, 0.9652, 0.5971], ["Hf", 0.6474, 0.7995, 0.7082], ["O", 0.645, 0.683, 0.775], ["O", 0.4231, 0.7846, 0.3909], ["Hf", 0.6599, 0.5116, 0.7764], ["O", 0.9199, 0.5567, 0.4204], ["O", 0.2158, 0.7952, 0.8324], ["Hf", 0.8669, 0.5566, 0.6812], ["O", 0.4873, 0.0674, 0.375], ["Hf", 0.3339, 0.0741, 0.344], ["O", 0.0266, 0.7485, 0.364], ["O", 0.4856, 0.6294, 0.6781], ["O", 0.681, 0.1591, 0.4403], ["O", 0.0171, 0.5255, 0.8184], ["O", 0.2062, 0.1588, 0.5981], ["O", 0.8892, 0.0293, 0.4955], ["O", 0.9816, 0.1527, 0.592], ["Hf", 0.3052, 0.9488, 0.5168], ["Hf", 0.7103, 0.8624, 0.5184], ["O", 0.4844, 0.1251, 0.5763], ["P", 0.5195, 0.2023, 0.7832], ["O", 0.7972, 0.1918, 0.7432], ["O", 0.7502, 0.6279, 0.8475], ["O", 0.4298, 0.2393, 0.2963], ["O", 0.4023, 0.1339, 0.4766], ["Hf", 0.8466, 0.2178, 0.5959], ["Hf", 0.3377, 0.1055, 0.6286], ["O", 0.5157, 0.887, 0.8619], ["O", 0.2508, 0.5961, 0.5591], ["Hf", 0.1508, 0.4394, 0.8302], ["O", 0.7229, 0.0339, 0.5635], ["O", 0.869, 0.634, 0.5036], ["O", 0.1114, 0.1772, 0.3971], ["O", 0.1872, 0.9218, 0.2982], ["O", 0.0564, 0.3975, 0.597], ["O", 0.5399, 0.0791, 0.7933], ["O", 0.3705, 0.1547, 0.7937], ["O", 0.6223, 0.8736, 0.4583], ["O", 0.1842, 0.7927, 0.4745], ["Hf", 0.6796, 0.0211, 0.8314], ["O", 0.9606, 0.6973, 0.2784], ["O", 0.8044, 0.9515, 0.8436], ["O", 0.0418, 0.7432, 0.7024], ["O", 0.8868, 0.6857, 0.6213], ["O", 0.7587, 0.1911, 0.8692], ["O", 0.8712, 0.8552, 0.5629], ["O", 0.6782, 0.1634, 0.6373], ["Hf", 0.886, 0.4325, 0.4813], ["O", 0.0921, 0.0951, 0.7578], ["O", 0.3252, 0.5489, 0.2255], ["Hf", 0.8531, 0.5418, 0.3422], ["O", 0.8115, 0.411, 0.631], ["O", 0.8548, 0.5763, 0.7618], ["O", 0.0865, 0.4139, 0.9002], ["O", 0.3357, 0.4404, 0.6145], ["Hf", 0.4634, 0.4407, 0.6785], ["O", 0.2378, 0.9199, 0.5923], ["O", 0.9329, 0.4402, 0.3196], ["P", 0.3139, 0.5114, 0.284], ["O", 0.4048, 0.2635, 0.3926], ["O", 0.1365, 0.2126, 0.4937], ["O", 0.225, 0.9973, 0.6889], ["Hf", 0.0398, 0.9342, 0.7195], ["O", 0.6725, 0.4238, 0.4757], ["P", 0.0382, 0.821, 0.3114], ["O", 0.3125, 0.6099, 0.8138], ["Hf", 0.2338, 0.817, 0.6646], ["O", 0.6724, 0.5198, 0.6961], ["O", 0.8411, 0.8854, 0.7355], ["O", 0.9681, 0.3356, 0.454], ["O", 0.1051, 0.6287, 0.6248], ["O", 0.5604, 0.2305, 0.7268], ["O", 0.2609, 0.7683, 0.7377], ["O", 0.6626, 0.4941, 0.5617], ["O", 0.0428, 0.3245, 0.7675], ["O", 0.9733, 0.2507, 0.6768], ["O", 0.3906, 0.6619, 0.3087], ["O", 0.2356, 0.3271, 0.8321], ["Hf", 0.4096, 0.6424, 0.6054], ["O", 0.6837, 0.4799, 0.2868], ["Hf", 0.3776, 0.8002, 0.8065], ["Hf", 0.1506, 0.2857, 0.632], ["O", 0.4346, 0.0008, 0.6663], ["O", 0.6368, 0.9391, 0.666], ["P", 0.4718, 0.704, 0.3609], ["O", 0.778, 0.2996, 0.5416], ["O", 0.9829, 0.9313, 0.6446], ["O", 0.6115, 0.3293, 0.8149], ["O", 0.01, 0.839, 0.7922], ["O", 0.9605, 0.9, 0.3181], ["O", 0.4432, 0.9037, 0.5312], ["O", 0.4122, 0.4581, 0.2902], ["O", 0.8125, 0.0322, 0.3887], ["O", 0.9477, 0.4392, 0.7158], ["Hf", 0.6143, 0.98, 0.4034], ["Hf", 0.6043, 0.0678, 0.7099], ["Hf", 0.9667, 0.167, 0.4381], ["O", 0.0211, 0.5418, 0.5349], ["O", 0.8983, 0.8435, 0.4317], ["P", 0.1084, 0.546, 0.5791], ["Hf", 0.2347, 0.1501, 0.4434], ["O", 0.6201, 0.8193, 0.3477], ["O", 0.4869, 0.3057, 0.6363], ["Hf", 0.5432, 0.451, 0.3443], ["Hf", 0.2667, 0.2489, 0.773], ["Hf", 0.8105, 0.8425, 0.3694], ["O", 0.6665, 0.3821, 0.3748], ["P", 0.8662, 0.8066, 0.6189], ["O", 0.4595, 0.4119, 0.7542], ["O", 0.1364, 0.9847, 0.4977], ["Hf", 0.6429, 0.3194, 0.5918], ["O", 0.5817, 0.9033, 0.7601], ["Hf", 0.0153, 0.7599, 0.444], ["O", 0.1743, 0.4312, 0.3022], ["H", 0.3876, 0.2637, 0.2698], ["H", 0.6576, 0.3979, 0.2681], ["H", 0.0104, 0.4291, 0.3126], ["H", 0.2417, 0.5393, 0.2122], ["H", 0.0303, 0.4508, 0.9096], ["H", 0.9294, 0.4611, 0.8049], ["H", 0.7214, 0.2494, 0.8734], ["H", 0.802, 0.6026, 0.8691]]}, "structure_after_r2scan": {"lattice_angstrom": [[11.424, 0.0, 0.0], [-5.712, 9.894, 0.0], [0.0, 0.0, 26.26]], "sites_fractional": [["W", 0.1836, 0.6927, 0.0535], ["Se", 0.849, 0.3569, 0.9898], ["Se", 0.8495, 0.3571, 0.1166], ["W", 0.3502, 0.0239, 0.0531], ["Se", 0.017, 0.691, 0.9894], ["Se", 0.016, 0.6909, 0.117], ["W", 0.1832, 0.1909, 0.0533], ["Se", 0.85, 0.8575, 0.9893], ["Se", 0.8497, 0.8568, 0.1169], ["W", 0.3514, 0.5247, 0.0535], ["Se", 0.0161, 0.1892, 0.9899], ["Se", 0.0165, 0.1905, 0.117], ["W", 0.5162, 0.8569, 0.0531], ["Se", 0.1849, 0.5263, 0.9907], ["Se", 0.1826, 0.5243, 0.1163], ["W", 0.5161, 0.357, 0.0529], ["Se", 0.1832, 0.0242, 0.9896], ["Se", 0.1832, 0.0238, 0.1167], ["W", 0.6832, 0.6911, 0.053], ["Se", 0.3493, 0.3576, 0.9895], ["Se", 0.3504, 0.3573, 0.1169], ["W", 0.8498, 0.0235, 0.0534], ["Se", 0.5165, 0.6908, 0.9893], ["Se", 0.5177, 0.6915, 0.1169], ["W", 0.6826, 0.1901, 0.053], ["Se", 0.35, 0.8575, 0.9893], ["Se", 0.3505, 0.8581, 0.1171], ["W", 0.8503, 0.5245, 0.0531], ["Se", 0.5164, 0.1903, 0.9892], ["Se", 0.5166, 0.1909, 0.1166], ["W", 0.0162, 0.8571, 0.0531], ["Se", 0.6833, 0.5243, 0.9895], ["Se", 0.683, 0.5239, 0.1165], ["W", 0.0163, 0.3565, 0.0531], ["Se", 0.6831, 0.023, 0.9896], ["Se", 0.6828, 0.0238, 0.1168], ["P", 0.9388, 0.2983, 0.7283], ["O", 0.3736, 0.7758, 0.6363], ["O", 0.5648, 0.7732, 0.5735], ["O", 0.4684, 0.5773, 0.3812], ["O", 0.2587, 0.294, 0.697], ["Hf", 0.8235, 0.8148, 0.812], ["O", 0.7312, 0.7674, 0.6465], ["O", 0.7222, 0.6365, 0.36], ["Hf", 0.5612, 0.2333, 0.4317], ["O", 0.6549, 0.6449, 0.4976], ["Hf", 0.0779, 0.7061, 0.7834], ["Hf", 0.0419, 0.0492, 0.5463], ["P", 0.7109, 0.5535, 0.5115], ["O", 0.1996, 0.9878, 0.4022], ["Hf", 0.5356, 0.9609, 0.5998], ["Hf", 0.6462, 0.7964, 0.7113], ["O", 0.6446, 0.6819, 0.7775], ["O", 0.4204, 0.7815, 0.3901], ["Hf", 0.6595, 0.5101, 0.7795], ["O", 0.9173, 0.5533, 0.4244], ["O", 0.2181, 0.8006, 0.835], ["Hf", 0.8661, 0.5527, 0.6846], ["O", 0.4846, 0.0627, 0.3774], ["Hf", 0.3315, 0.0695, 0.3472], ["O", 0.0248, 0.7446, 0.3682], ["O", 0.4841, 0.6267, 0.6806], ["O", 0.6779, 0.1554, 0.4426], ["O", 0.0211, 0.5262, 0.8203], ["O", 0.2055, 0.154, 0.5999], ["O", 0.8864, 0.0233, 0.4986], ["O", 0.9809, 0.1491, 0.5938], ["Hf", 0.3011, 0.9409, 0.5201], ["Hf", 0.707, 0.8566, 0.52], ["O", 0.4833, 0.12, 0.5799], ["P", 0.5175, 0.2001, 0.7848], ["O", 0.7967, 0.185, 0.7464], ["O", 0.7474, 0.6267, 0.8499], ["O", 0.4319, 0.2378, 0.3003], ["O", 0.3983, 0.1266, 0.4799], ["Hf", 0.8447, 0.2121, 0.5989], ["Hf", 0.337, 0.1019, 0.6319], ["O", 0.5178, 0.8888, 0.8645], ["O", 0.2486, 0.5943, 0.5625], ["Hf", 0.1449, 0.4312, 0.8333], ["O", 0.7205, 0.0289, 0.5659], ["O", 0.8664, 0.631, 0.507], ["O", 0.1062, 0.167, 0.4003], ["O", 0.1859, 0.9159, 0.3021], ["O", 0.0544, 0.3936, 0.5997], ["O", 0.5379, 0.077, 0.7945], ["O", 0.3682, 0.1513, 0.7947], ["O", 0.6158, 0.8697, 0.4611], ["O", 0.1822, 0.7838, 0.4783], ["Hf", 0.6797, 0.0226, 0.8333], ["O", 0.9591, 0.6917, 0.2829], ["O", 0.8057, 0.9539, 0.845], ["O", 0.0412, 0.7407, 0.7058], ["O", 0.8843, 0.681, 0.6244], ["O", 0.7524, 0.194, 0.8698], ["O", 0.8664, 0.8479, 0.5654], ["O", 0.6773, 0.1596, 0.6402], ["Hf", 0.8839, 0.4275, 0.4844], ["O", 0.0915, 0.0929, 0.7595], ["O", 0.3386, 0.5514, 0.223], ["Hf", 0.851, 0.5386, 0.3466], ["O", 0.8064, 0.4077, 0.634], ["O", 0.8537, 0.5725, 0.7648], ["O", 0.0583, 0.3682, 0.8983], ["O", 0.3352, 0.4374, 0.6166], ["Hf", 0.4638, 0.4388, 0.6807], ["O", 0.2364, 0.9156, 0.5958], ["O", 0.9262, 0.4324, 0.3242], ["P", 0.318, 0.5124, 0.2812], ["O", 0.3985, 0.2546, 0.3955], ["O", 0.1339, 0.2041, 0.4974], ["O", 0.2234, 0.9938, 0.692], ["Hf", 0.0369, 0.9308, 0.7222], ["O", 0.669, 0.4176, 0.4796], ["P", 0.037, 0.8161, 0.3154], ["O", 0.3075, 0.6079, 0.823], ["Hf", 0.2326, 0.8129, 0.6681], ["O", 0.6718, 0.5182, 0.6989], ["O", 0.8397, 0.8827, 0.7382], ["O", 0.9671, 0.3308, 0.4582], ["O", 0.1014, 0.6234, 0.6284], ["O", 0.5597, 0.229, 0.7285], ["O", 0.2598, 0.7622, 0.7412], ["O", 0.6594, 0.4916, 0.5649], ["O", 0.0455, 0.3224, 0.7686], ["O", 0.9707, 0.2448, 0.6789], ["O", 0.3958, 0.6626, 0.3069], ["O", 0.2389, 0.3276, 0.8333], ["Hf", 0.4088, 0.64, 0.608], ["O", 0.6831, 0.4766, 0.29], ["Hf", 0.3765, 0.7965, 0.8109], ["Hf", 0.1512, 0.2823, 0.6336], ["O", 0.4321, 0.9966, 0.6695], ["O", 0.6329, 0.9343, 0.6689], ["P", 0.471, 0.7026, 0.3601], ["O", 0.7762, 0.2946, 0.5447], ["O", 0.9819, 0.9274, 0.6463], ["O", 0.6086, 0.326, 0.8168], ["O", 0.0079, 0.8378, 0.7947], ["O", 0.9608, 0.8965, 0.3215], ["O", 0.4402, 0.898, 0.5341], ["O", 0.4115, 0.4545, 0.2908], ["O", 0.8103, 0.0276, 0.3924], ["O", 0.9427, 0.4316, 0.718], ["Hf", 0.6118, 0.9754, 0.4054], ["Hf", 0.6022, 0.0641, 0.7125], ["Hf", 0.9643, 0.1615, 0.4417], ["O", 0.0174, 0.5377, 0.5384], ["O", 0.892, 0.8373, 0.4347], ["P", 0.1058, 0.5422, 0.5822], ["Hf", 0.231, 0.1426, 0.4466], ["O", 0.6206, 0.8183, 0.349], ["O", 0.4853, 0.3025, 0.6385], ["Hf", 0.54, 0.4478, 0.3457], ["Hf", 0.2663, 0.2475, 0.7745], ["Hf", 0.8088, 0.8388, 0.3718], ["O", 0.6617, 0.3801, 0.3788], ["P", 0.8635, 0.8016, 0.6216], ["O", 0.4594, 0.4099, 0.7562], ["O", 0.1277, 0.9719, 0.4998], ["Hf", 0.6414, 0.3158, 0.5939], ["O", 0.58, 0.9003, 0.763], ["Hf", 0.0163, 0.7605, 0.4479], ["O", 0.1766, 0.4363, 0.2977], ["H", 0.3964, 0.2582, 0.2704], ["H", 0.6601, 0.398, 0.2695], ["H", 0.004, 0.4255, 0.3135], ["H", 0.2564, 0.534, 0.2057], ["H", 0.9789, 0.3643, 0.9124], ["H", 0.9285, 0.4657, 0.8102], ["H", 0.7098, 0.2479, 0.8747], ["H", 0.7859, 0.6003, 0.8772]]}, "definitions": "The barrier for holes is the channel's valence edge less the insulator's, and that for electrons is the insulator's conduction edge less the channel's. By our own rule, the glass's valence edge passes over one filled level for every 20 anions, which in oxides usually puts it 0.2 to 0.7 eV under the highest, and with nitrogen can put it further. Its conduction edge passes over up to as many empty levels that are spread over fewer than ten atoms.", "run_times": ["r²SCAN and HSE06 on the channel in our DFT code, 2 runs (3 to 12 atoms): 24 to 45 s each on 16 vCPUs (AMD EPYC, Intel Xeon).", "melt, quench and vibrations of the glass with PET-MAD, 6 runs (93 atoms): 1,009 to 1,897 s each on 4 vCPUs (AMD EPYC, Intel Xeon).", "r²SCAN relaxation of the glass in our DFT code, 6 runs (93 atoms): 113 to 845 s each on 16 vCPUs (AMD EPYC).", "levels of the glass in our DFT code, once with HSE06 and twice with dielectric-dependent PBE0, 6 runs (93 atoms): 370 to 1,429 s each on 16 vCPUs (AMD EPYC, Intel Xeon).", "melt and quench of the film with PET-MAD, 16 runs (136 atoms): 2,160 to 2,617 s each on 4 vCPUs (AMD EPYC).", "relaxation of the sheet on the film with PET-MAD and D3, 16 runs (172 atoms): 290 to 881 s each on 4 vCPUs (AMD EPYC, Intel Xeon).", "r²SCAN+rVV10 relaxation of the stack in our DFT code, 16 runs (172 atoms): 101 to 336 s each on 16 vCPUs (AMD EPYC, Intel Xeon)."]}